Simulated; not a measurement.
{"formula": "C9H5BrO2", "space_group": "P2_1", "property": "orbital make-up of the electronic states", "method": {"name": "r²SCAN+rVV10, with Löwdin's projections of the states", "program": "our DFT code", "known_error": "In our tests on 61 crystals, our DFT code and VASP agreed within 0.05 eV on a centre and 1 point on a share nine times in ten, but another choice of orbitals often changes a share by 10 to 60% of itself, and typically moves a centre by 0.1 eV, or by 0.3 for an early metal's d and 0.7 for a metal's p."}, "notes": ["Our DFT code projects the states on free atoms' orbitals, made orthogonal by Löwdin's method, and our own script averages over energy, so counts and shares are approximate.", "A shell's centre is the mean energy of the middle 80% of its filled states, over all its element's atoms, and its marks are the means around their 10% and 90% points. Its count includes its share of the bonds, so a formally empty shell has one too.", "Energies are from the valence-band top, and states are counted down to −12 eV. A shell may have gaps between its marks, so its centre is a mean and needn't be a level. Weight in a distant band can pull a mark far out, and the centre too.", "The shares of the highest filled and the lowest empty state are means over any states that are degenerate with them. Those within 0.3 eV can differ, since a flatter band nearby can outweigh that state.", "The rest of the states lies in shells that aren't named, such as most elements' outer s, or in no orbital, as between the atoms.", "These states are calculated without spin–orbit coupling, which would split Br 4p.", "The remaining notes are on the crystal's structure and ground state.", "In a crystal of molecules, the gap in r²SCAN+rVV10 was typically 35 to 45% narrower than by G₀W₀ in our tests."], "caution": "Some of these results are doubtful; see the notes after them.", "structure": {"cell": {"a": 3.82, "b": 5.594, "c": 17.143, "beta": 95.42}, "sites": [["C", "2a", 0.0574, 0, 0.1883], ["C", "2a", 0.1439, 0.1538, 0.1303], ["C", "2a", 0.1529, 0.058, 0.2663], ["C", "2a", 0.1529, 0.9431, 0.3966], ["C", "2a", 0.325, 0.3646, 0.151], ["C", "2a", 0.3346, 0.138, 0.4233], ["C", "2a", 0.3358, 0.2682, 0.2874], ["C", "2a", 0.4216, 0.424, 0.228], ["C", "2a", 0.442, 0.3189, 0.3706], ["H", "2a", 0.0832, 0.3356, 0.8264], ["H", "2a", 0.0626, 0.8018, 0.4328], ["H", "2a", 0.0717, 0.1107, 0.0693], ["H", "2a", 0.3986, 0.1546, 0.486], ["H", "2a", 0.4334, 0.0849, 0.7546], ["O", "2a", 0.0585, 0.8986, 0.3204], ["O", "2a", 0.3875, 0.9992, 0.6084], ["Br", "2a", 0.4459, 0.568, 0.0686]], "relaxed_in": "r²SCAN+rVV10", "starting_structure": "a measured one from the Crystallography Open Database"}, "values": {"filled_shells": {"C 2p": {"electrons_per_atom": 2.7, "centre_eV": -5.0, "lower_mark_eV": -9.8, "upper_mark_eV": -0.8}, "H 1s": {"electrons_per_atom": 0.7, "centre_eV": -5.93, "lower_mark_eV": -10.1, "upper_mark_eV": -3.4}, "O 2p": {"electrons_per_atom": 4.4, "centre_eV": -3.85, "lower_mark_eV": -8.4, "upper_mark_eV": -0.1}, "Br 4p": {"electrons_per_atom": 5.0, "centre_eV": -2.42, "lower_mark_eV": -5.6, "upper_mark_eV": -0.8}}, "shares_within_0.3_eV_of_the_valence_band_top_percent": {"O 2p": 52, "C 2p": 36, "Br 4p": 7, "H 1s": 1, "the rest": 3}, "shares_within_0.3_eV_of_the_conduction_band_bottom_percent": {"C 2p": 78, "O 2p": 17, "the rest": 4}, "shares_of_the_highest_filled_state_percent": {"O 2p": 72, "C 2p": 21, "H 1s": 1, "Br 4p": 1, "the rest": 5}, "shares_of_the_lowest_empty_state_percent": {"C 2p": 79, "O 2p": 15, "Br 4p": 1, "the rest": 6}}, "ground_state": {"method": "r²SCAN+rVV10", "program": "our DFT code", "energy_above_hull_meV_per_atom": 294, "magnetic_order": "none"}, "notes_on_the_results": {"notes": ["What a shell has below the lowest energy that is counted, as in the 2s bands of N, O and F, is left out, so its count can be short. That limit may run through a band here, so the marks and centres of H 1s may depend on it.", "The remaining notes are on the crystal's structure and ground state.", "Its volume ends 5% smaller than in the measured structure from which it began. The calculation leaves out thermal and zero-point expansion."]}, "run_times": {"this_property": ["Our DFT code, r²SCAN+rVV10 single point with density of states (34 atoms, 105 k-points, 600-point k-mesh for the density of states): 77 s on 16 vCPUs (AMD EPYC)."]}}